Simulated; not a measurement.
{"formula": "BiSiTe3", "space_group": "P-31m", "property": "point defect", "of": {"defect": "Te vacancy"}, "method": {"name": "HSE06 supercell at one k-point, with the atoms held where r²SCAN+rVV10 left them after a search in PBEsol, and corrected for its size", "program": "VASP 6.6.1, with our DFT code for the band gap and the permittivities, and pydefect 0.10.1 for the correction", "known_error": "Seven anion vacancies' levels were 0.5 eV from measured ones on average."}, "notes": ["Charges from +2 to −4 were calculated, in a supercell of 50 atoms whose images lie 10.3 Å apart. There, at one mean-value k-point, away from Γ, VASP relaxed 14 defect structures with PBEsol, and then, with r²SCAN+rVV10, the best at each charge that the defect held. A relaxation stops, often at its first step in the second functional, once it is predicted to gain under 4 meV more in the first or 8 meV in the second, and that gain is counted. One that runs out of steps may have up to 50 meV left. The size correction (after Kumagai and Oba) uses a static permittivity of 10 to 34 by axis.", "Only the nearest neighbours are listed, so longer bonds may be left out.", "The remaining notes are on the crystal's structure and ground state.", "The ground state's two gaps alone don't show whether spin–orbit coupling has inverted the bands.", "Without spin–orbit coupling, the gap in r²SCAN+rVV10 of a compound of Pb, Bi or Po can be far wider than the real one, as it is in PbTe and Bi₂Te₃.", "With spin–orbit coupling a gap in r²SCAN+rVV10 is usually too narrow, unless the bands are inverted, so it needn't be nearer the real one than the gap without."], "caution": "Some of these results are doubtful; see the notes after them.", "structure": {"cell": {"a": 7.294, "c": 7.306}, "sites": [["Bi", "2c", "1/3", "2/3", 0], ["Si", "2e", 0, 0, 0.1584], ["Te", "6k", 0.3265, 0, 0.2725]], "relaxed_in": "r²SCAN+rVV10", "starting_structure": "a calculated one, made by putting other elements into a structure from the Materials Project or the Crystallography Open Database and relaxing it with the learned potential PET-OMat"}, "values": {"host_band_gap_eV": 1.18, "stable_charges": null, "transition_levels": [{"charges": "+2/0", "above_valence_band_eV": null, "below_conduction_band_eV": null}, {"charges": "0/-2", "above_valence_band_eV": null, "below_conduction_band_eV": null}]}, "ground_state": {"method": "r²SCAN+rVV10", "program": "our DFT code", "energy_above_hull_meV_per_atom": 0, "magnetic_order": "none"}, "notes_on_the_results": {"notes": ["VASP then ran HSE06 on five of the defect's structures and on the perfect cell, with the atoms held. Those are the states that were stable in r²SCAN or might become so, and the hybrid hasn't tested any other charge. The valence-band top is the perfect cell's highest level, moved by r²SCAN's step from its k-point to the true top, and the gap of 1.2 eV is HSE06's by our DFT code. These values leave out spin–orbit coupling, which narrows the ground state's gap by 0.71 eV.", "As the Fermi level rises through the gap, the defect's charge seems to go from +2 to 0, then −2. (+2/0) isn't settled, and came out 0.23 eV above the valence-band top and 0.95 eV below the conduction-band bottom. It takes more than one electron at once (negative U), and there the charge +1 lies 0.19 eV higher. (0/−2) isn't settled: at a charge of −1, its hole might trap itself in so polar a crystal, and no distortion that would trap it was calculated. Whatever that state's energy, the charges 0 and −2 cross 0.74 eV above the valence-band top and 0.43 eV below the conduction-band bottom. The charge of 0 may not be stable at all, since the state at a charge of −1 may lie lower.", "Counting from the valence-band top, the study from r²SCAN+rVV10's energies, in the same gap, has (+2/0) at 0.09 eV; (0/−2) unsettled at 0.73 eV.", "At a charge of 0, its nearest Si (at first 2.52 Å away) moves about 0.45 Å inwards. At a charge of −2, its nearest Si (at first 2.52 Å away) moves about 0.4 Å inwards, and two Bi have formed a bond of 3.24 Å. At a charge of +2, one Si atom nearby moves 1.0 Å away from the site, and then has 1 Si at 2.27 Å and 3 Te at 2.48 to 2.74 Å.", "That near the valence-band top, and at so high a charge, (+2/0) may not lie in the gap at all, given the error of the correction for the cell's size."]}, "run_times": {"this_property": ["Our DFT code, r²SCAN single point, 2 runs (10 atoms): 8 s (4×4×4 k-mesh) and 16 s (5×5×5 k-mesh) on 4 vCPUs (Intel Xeon).", "Our DFT code, r²SCAN single point with band energies, 3 runs (10 atoms, 4×4×4 k-mesh): from 8 s (bands at 10 k-points) to 12 s (bands at 34 k-points) on 4 vCPUs, summing to 29 s.", "Our DFT code, HSE06 single point with band energies (10 atoms, 4×4×4 k-mesh, bands at 2 k-points): 2.0 min on 16 vCPUs (Intel Xeon).", "Our DFT code, r²SCAN DFPT Γ-point phonons, permittivity and Born charges with their ground state (10 atoms, 81 k-points, 375-point k-mesh for the density and further k-points of its own for the field's response): 5.4 min on 4 vCPUs (AMD EPYC).", "pydefect, finite-size charge corrections, 22 runs: 2 to 3 s each on 4 vCPUs (AMD EPYC), summing to 64 s.", "Its runs, timed or not, include those on the perfect crystal, and the semilocal search for the defect's structures."]}}